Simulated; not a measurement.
{"formula": "CuPSe2", "space_group": "Pnma", "property": "electric field gradients and quadrupole couplings", "method": {"name": "r²SCAN", "program": "dft", "known_error": "In our tests on 74 crystals, 83 quadrupole couplings of various elements lay typically 10% from the measured ones, and within 25% four times in five, though small ones can be far off."}, "notes": ["The gradients are for atoms at rest. Vzz is the tensor's principal value of largest size. A coupling is the size of eQVzz/h, for the isotope's tabulated quadrupole moment Q (Stone, IAEA, INDC(NDS)-0833, 2021). A site's number counts its element's sites in the structure's order."], "caution": "Some of these results are doubtful; see the notes after them.", "values": {"sites": {"Cu": {"Vzz_1e21_V_per_m2": -3.03, "asymmetry": 0.53, "Vzz_axis": "along b", "isotope": "63Cu", "quadrupole_coupling_size_MHz": 16.1, "highest_NQR_line_MHz": 8.43}, "P": {"Vzz_1e21_V_per_m2": -2.7, "asymmetry": 0.5}, "Se1": {"Vzz_1e21_V_per_m2": 40.3, "asymmetry": 0.36}, "Se2": {"Vzz_1e21_V_per_m2": 43.4, "asymmetry": 0.54}}}, "structure": {"cell": {"a": 8.278, "b": 3.955, "c": 11.17}, "sites": [["Cu", "4c", 0.2118, 0.25, 0.141], ["P", "4c", 0.049, 0.25, 0.4613], ["Se", "4c", 0.3066, 0.25, 0.5149], ["Se", "4c", 0.4822, 0.25, 0.2284]], "relaxed_in": "r²SCAN", "starting_structure": "a calculated one from the Alexandria database"}, "ground_state": {"method": "r²SCAN", "program": "dft", "energy_above_hull_meV_per_atom": 60, "magnetic_order": "none"}, "notes_on_the_results": {"notes": ["By Löwdin's projections, Cu's d orbitals hold 9.77 electrons, and dxy + dx²−y² − (dxz + dyz)/2 − dz² is −0.02, with z along the axis of Vzz. These counts move charge from anions to cations, so they compare only between sites with like neighbours, and to about 0.03 electron. A positive imbalance makes Vzz more positive, but uneven p orbitals, which aren't counted, often outweigh it.", "At P, Se1 and Se2, a coarser mesh of k-points may change the gradient by up to a quarter, or by 0.04 × 10²¹ V/m² where it is small."]}, "run_times": {"this_property": ["r²SCAN single point with electric field gradients, 2 runs (16 atoms): 11 s (264 k-points) and 18 s (528 k-points) on 16 vCPUs (AMD EPYC).", "r²SCAN single point (16 atoms, 264 k-points): 20 s on 16 vCPUs (AMD EPYC).", "Together these used 13 vCPU-minutes."]}}